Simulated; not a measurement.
{"formula": "ScCu2In", "space_group": "P6_3/mmc", "property": "optical response and colour of a metal", "method": {"name": "r²SCAN", "program": "dft", "known_error": "In our tests on 21 metals, its reflectance near 633 nm missed the measured one by 4 percentage points in the median, but by 19 to 28 in copper, TiN and AuAl₂, and in an earlier test by 38 in VN."}, "notes": ["The spectrum is that of independent particles, without local fields or spin–orbit coupling. The free electrons' damping isn't calculated, but taken as 0.1 eV. The transitions between bands are smeared by 0.1 eV, and their lifetimes, which would smooth peaks and dips, are left out.", "A reflectance is a flat surface's at normal incidence, and the colour is that of its mirror reflection in daylight. They and ε are means over polarisations. The film is free-standing and has that mean ε, and the sunlight is AM1.5G. The sphere is far smaller than the wavelength, and a value for a range is a mean over photon energy. The dip is the lowest clear local minimum from 390 to 750 nm, and its place is only rough.", "r²SCAN puts the filled d bands of Cu too high, so any transitions from them begin too low, in a true metal by some tenths of an eV.", "The lowest plasmon is taken as the first energy at which ε₁ rises through zero with an ε₂ under 2, or under 5 if that zero is sharp. The strongest peak of energy loss can lie far higher. Over 8 eV ε₁ often grazes zero, so the plasmon can be many eV wide, and another zero could have counted. Its energy hasn't been tested against measurement."], "caution": "The crystal's structure or ground state is in some doubt; see the notes after the results.", "structure": {"cell": {"a": 4.492, "c": 7.6}, "sites": [["Sc", "2a", 0, 0, 0], ["Cu", "4f", "1/3", "2/3", 0.597], ["In", "2c", "1/3", "2/3", 0.25]], "relaxed_in": "r²SCAN", "starting_structure": "a calculated one from the Open Quantum Materials Database"}, "values": {"unscreened_plasma_energy_of_free_electrons_eV": 2.8, "polarisation_of_plasmon_and_onset": "none, as they are those of the mean ε", "lowest_plasmon_eV": 12.87, "interband_onset_eV": null, "reflectance_percent": {"450 nm": 50, "550 nm": 51, "633 nm": 51, "650 nm": 52}, "permittivity_at_633_nm": {"ε1": -0.88, "ε2": 23}, "dip_in_reflectance": {"wavelength_nm": 430, "reflectance_percent": 48}, "interband_ε2": {"0.5 eV": 14, "0.75 eV": 20, "1 eV": 25, "1.25 eV": 25, "1.5 eV": 23, "2 eV": 21, "3 eV": 18, "5 eV": 11}, "plasmonic_quality_−ε1/ε2_at_633_nm": 0.04, "colour_CIELAB": {"L*": 77, "a*": -1, "b*": 1, "C*": 1}, "sunlight_absorbed_by_an_opaque_piece_percent": 48, "daylight_through_a_10_nm_film_percent": 27, "width_of_hyperbolic_range_eV": 0.0, "absorption_of_a_small_sphere_in_water_um2_per_um3": {"400 to 700 nm": 12, "700 to 1350 nm": 4.2}, "mean_interband_ε2_from_800_to_2500_nm": 23}, "ground_state": {"method": "r²SCAN", "program": "dft", "energy_above_hull_meV_per_atom": 73, "magnetic_order": "none"}, "notes_on_the_results": {"notes": ["The free electrons' plasma energy is 2.80 eV (2.8 across c and 2.9 along c). The mean ε₁ first rises through zero at 0.43 eV, but with an ε₂ of 18 that is too damped to count as a plasmon. The lowest zero that is sharp, or has little loss, is the plasmon at 12.87 eV.", "Up to 8 eV, the mean ε₂ of the transitions between bands has local peaks of 32 at 1.8 eV and 19 at 2.9 eV. It is already over 1 at 0.3 eV, the lowest energy that is looked at, so no onset is given. A clear window, in which it stays under 1 just above the plasmon, is looked for only where the plasmon lies under 5 eV.", "At 633 nm, by axis, ε is 6.9 + 13i across c and −17 + 43i along c. Depending on the polarisation, it reflects 41% across c and 72% along c, a contrast of 31 points.", "The absorption of a small sphere of it in water has no strong, clear peak between 0.5 and 5 eV, but rises to 48 μm² per μm³ by 5 eV. The sphere's plasmon needs ε₁ near −3.5 and a small ε₂.", "From 1.82 eV to 2.82 eV, ε₁ is negative for one polarisation and positive for another. But to count as hyperbolic it has to be larger in size than ε₂ in both, and no such range is 0.05 eV wide. Within that stretch it comes nearest at 2.32 eV, where ε is 13 + 14i across c and −12 + 18i along c.", "The remaining notes are on the crystal's structure and ground state.", "Another structure of this formula, a measured one (COD 1524629) in space group Fm-3m, lies 64 meV per atom below the crystal."]}, "run_times": {"this_property": ["r²SCAN single point with independent-particle optics (8 atoms, 600 k-points, 113 bands, k·p interpolation between the k-points): 2.1 min on 4 vCPUs (Intel Xeon)."]}}